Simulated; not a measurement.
{"step": "MoO2(NH2)Cl* + H* → MoO2(NH2)* + HCl*", "face": "β-Mo₂N(001)", "about": "Part of a network of reactions for the thermal atomic layer deposition of Mo2N on itself. The slab was cut from the crystal at rev-vdW-DF2's lattice (a = 4.244, c = 7.987 Å), and is 10.3 Å thick, with its lowest 67% of atoms held and Mo and N outermost. In rev-vdW-DF2 it had the lowest surface energy of 12 endings with the film's own formula, of 8 low-index faces that aren't polar, each in its smallest cell. In rev-vdW-DF2's tests of this slab with Cl, CO and an adatom, a finer k-mesh than the energies' moved an energy of adsorption by up to 0.03 eV (1.3%), a wider cell (where the site was the same) by 0.01 eV (0.4%), and more held layers by 0.01 eV (0.6%), where the percentages are of those energies' mean size. In rev-vdW-DF2 3.5% of the bulk crystal's phonon modes are imaginary, down to 125i cm⁻¹, so it may distort, though this slab didn't. By that functional's static energies this ending would take up more N wherever the film is stable, so a lone fragment here binds to a face that would probably be partly covered. Vibrations are taken on a rigid slab, so by the reduced mass the stretch of a bond to one of its N, other than H's, can be a quarter or more too low. The film is taken to be this form of the crystal, though it may grow in another, or be amorphous.", "method": "Plane-wave PAW DFT in our DFT code. rev-vdW-DF2 made the structures and vibrations, from starts that learned potentials proposed, and r²SCAN+rVV10, optB88-vdW and RPBE are single points on those structures. optB88-vdW is close kin to rev-vdW-DF2, so their agreement shows little, and RPBE has no dispersion, so it binds large fragments too weakly. A star marks what is adsorbed. Each fragment is alone in its cell on a clean face, where a film that grows is crowded and rough. Energies are electronic, with no zero-point energy unless they say so. The slab is Mo72N36, with its lowest 72 atoms held, in a cell of 1.08 nm² by 25 Å, with a dipole correction. Its k-mesh is 2×2 shifted for structures and 3×3 shifted for energies, which are extrapolated from a Gaussian smearing of 0.2 eV. Each energy had a search for lower electronic states. rev-vdW-DF2's also tested for a magnet, and the other methods have spin only where it found one. Wavenumbers are with the slab held still, so by the reduced mass the stretch of a bond to one of its atoms is too low, by up to about half where that atom is much the lighter. Reactants and products are each at their lowest found, and apart, from runs that aren't among those timed here. Atoms count as bonded within 1.22 times the sum of their covalent radii plus 0.1 Å, and hollows of different stacking aren't told apart.", "search": "The learned potential PET-MAD began 36 scans and 80 guesses with the bonds half made, and refined the lowest. DFT tried 1 of the lowest paths, and a lower one may exist. Moves between sites and conformers are taken to be faster than the step. One calculator jumped between all these structures, which is the likely cause of any warning on its trajectory's energy.", "known_errors": ["Against 15 barriers of small molecules on Ru, Rh, Ir and NiAl, derived from measurements (three are those of functionals that match molecular beams, one of them RPBE), the mean absolute error was 0.41 eV (46% of the mean size) in rev-vdW-DF2, 0.50 (55%) in r²SCAN+rVV10, 0.35 (39%) in optB88-vdW and 0.16 (18%) in RPBE. On average rev-vdW-DF2 put the 7 from the gas 0.56 eV (77%) too low, the 5 splittings on the surface 0.29 eV (31%) too low and the 3 recombinations 0.28 eV (22%) too high. In rev-vdW-DF2, 29 differences between them of over 0.2 eV (0.87 on average) were 58% off, and 86% had the right sign. So rev-vdW-DF2 missed our pass mark (0.2 eV and 25%, with differences under 50% off and 85% right in sign). RPBE met it. Trends between faces are barely tested. No measured case had a halogen, a precursor or a large ligand, or was on Mo or a silicide.", "In all 26 whole reactions that were checked against tabulated enthalpies (of metal halides, carbonyls and RuO₄), all four methods put the way from the gaseous precursor to the film too far uphill, by a mean 1.6 to 1.9 eV a molecule (47% to 57% of the mean size). Their spread doesn't show this error, and how it's shared among the steps is unknown.", "A random 162 steps were searched again on PET-MAD alone, about three times as hard and from another seed. In rev-vdW-DF2 its top was over 0.1 eV lower (about 14% of a typical barrier) in 24, and that much higher in 11. Only 10 of the lower ones were converged saddles that lead to the products, and those were at most 0.5 eV lower.", "As a test of the program alone, VASP made r²SCAN+rVV10 single points on the same structures for 1099 steps of smaller fragments without spin. Its barriers differed from our DFT code's by a mean 0.004 eV (0.6% of their mean size), and by at most 0.03."], "outcome": "On the lowest proposed path DFT couldn't converge this step's saddle, so the barrier is only an estimate, which may be too high or too low. The top is no stationary point: DFT relaxed it with its reacting coordinates held where PET-MAD's path was highest, and with springs on any other bond within the adsorbate that was about to part. ", "reaction_energy_eV": {"rev-vdW-DF2": 2.45, "r²SCAN+rVV10": 2.64, "optB88-vdW": 2.4, "RPBE": 2.24, "range": "0.40 eV, 16% of their mean size (0.24 eV without RPBE)", "signs": "agree"}, "in_rev-vdW-DF2": {"apart": {"MoO2(NH2)Cl*": "Mo to 4 Mo; Cl to 1 Mo; N to 1 Mo; O to 1 Mo (×2)", "H*": "H to 4 Mo", "MoO2(NH2)*": "Mo to 4 Mo; N to 1 Mo; O to 1 Mo (×2)", "HCl*": "Cl to 1 Mo"}, "at_the_top": {"bonds_to_the_slab_Å": {"Mo1–Mo(s)": [2.67, 2.74, 2.85, 2.91], "Cl2–Mo(s)": [2.68], "N3–Mo(s)": [2.19], "O6–Mo(s)": [1.99], "O7–Mo(s)": [2.03]}, "own_bonds_Å": {"Mo1–N3": 2.14, "N3–H4": 1.02, "N3–H5": 1.03, "Mo1–O6": 1.85, "Mo1–O7": 1.83, "Cl2–H8": 1.31}, "bader_charge_e": -1.13, "bader_charges_e": {"Mo1": 1.35, "Cl2": -0.32, "N3": -1.19, "H4": 0.36, "H5": 0.36, "O6": -0.96, "O7": -0.97, "H8": 0.25}, "work_function_eV": {"clean": 4.15, "with_it": 4.09}, "d_band_centre_of_the_bonded_atoms_when_clean_eV": -0.29, "largest_move_of_a_slab_atom_Å": 0.13, "wavenumbers_cm-1": "275i 189i 70 111 125 131 153 183 191 225 288 354 387 441 504 583 661 704 727 749 1487 2408 3345 3443", "structure_Å": "Mo1 0.00 0.00 1.67; Cl2 1.35 -4.50 2.34; N3 1.32 1.66 1.96; H4 1.01 2.57 2.31; H5 2.19 1.41 2.45; O6 1.42 -1.18 1.81; O7 -1.46 -1.10 1.81; H8 1.28 -5.78 2.05; Mo(s) 1.47 1.65 -0.22; Mo(s) -1.51 -1.29 -0.22; Mo(s) 1.47 -1.26 -0.18; Mo(s) -1.40 1.59 -0.24; Mo(s) 1.49 -4.33 -0.33"}}, "notes": ["In rev-vdW-DF2, r²SCAN+rVV10, optB88-vdW the top lies below the reactants or the products, so the barrier is only the rise to the higher of those."], "run_times": ["a search for a fragment's poses with the learned potential PET-MAD (115 atoms): 855 s on 16 vCPUs (Intel Xeon).", "a search for a step's saddles with the learned potential PET-MAD (116 atoms): 2,841 s on 16 vCPUs (Intel Xeon).", "rev-vdW-DF2 search for a saddle and its ends in our DFT code, with the learned potential PET-MAD choosing the steps (116 atoms): 1,294 s on 16 vCPUs (Intel Xeon).", "rev-vdW-DF2 relaxation of a slab in our DFT code (108 atoms): 56 s on 16 vCPUs (AMD EPYC).", "rev-vdW-DF2 single point on a slab in our DFT code, with a search for lower electronic states, 3 runs (108 to 116 atoms): 35 to 509 s each on 16 vCPUs (AMD EPYC, Intel Xeon).", "r²SCAN+rVV10 single point on a slab in our DFT code, with a search for lower electronic states, 2 runs (108 to 116 atoms): 323 to 332 s each on 16 vCPUs (AMD EPYC, Intel Xeon).", "optB88-vdW single point on a slab in our DFT code, with a search for lower electronic states, 2 runs (108 to 116 atoms): 82 to 247 s each on 16 vCPUs (AMD EPYC, Intel Xeon).", "RPBE single point on a slab in our DFT code, with a search for lower electronic states, 2 runs (108 to 116 atoms): 112 to 180 s each on 16 vCPUs (Intel Xeon).", "rev-vdW-DF2 force constants of an adsorbate by finite differences in our DFT code, 2 runs (116 atoms): 482 to 720 s each on 16 vCPUs (AMD EPYC, Intel Xeon)."]}